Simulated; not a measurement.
{"formula": "Na3TeO3F3", "space_group": "R3", "property": "Bader charges", "method": {"name": "r²SCAN, with Bader's analysis of the density", "program": "our DFT code", "known_error": "In our tests on over 100 crystals, our DFT code's and VASP's mean charges of an element differed by 0.01 e in the median, and by about 0.3 e at most, in perchlorates, where our DFT code's match a calculation with all the electrons."}, "notes": ["A Bader charge is not an oxidation state: in a salt it's usually smaller, and in an alloy it also counts how the atoms share the space.", "Our own script averages the atoms' charges, and gives any maximum of the density on a bond between two like atoms of a non-metal or metalloid to those atoms.", "The values leave out spin–orbit coupling.", "The remaining notes are on the crystal's structure and ground state.", "The gap in r²SCAN is typically 20 to 30% too narrow, by our tests."], "structure": {"cell": {"a": 5.659, "c": 14.388}, "sites": [["Na", "3a", 0, 0, 0], ["Na", "3a", 0, 0, 0.2081], ["Na", "3a", 0, 0, 0.4864], ["Te", "3a", 0, 0, 0.7209], ["O", "9b", 0.0191, 0.3978, 0.4399], ["F", "9b", 0.0943, 0.6983, 0.2886]], "relaxed_in": "r²SCAN", "starting_structure": "a calculated one from the Open Quantum Materials Database"}, "values": {"mean_charges_e": {"Na": 0.9, "Te": 3.44, "O": -1.27, "F": -0.77}, "mean_basin_volumes_Å3": {"Na": 8.5, "Te": 9.2, "O": 17.6, "F": 15.2}}, "ground_state": {"method": "r²SCAN", "program": "our DFT code", "energy_above_hull_meV_per_atom": 38, "magnetic_order": "none"}, "run_times": {"this_property": ["Our DFT code, r²SCAN single point with Bader charges (10 atoms, 7×7×7 k-mesh): 23 s on 4 vCPUs (Intel Xeon)."]}}